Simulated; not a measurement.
{"formula": "Ag2InGaO4", "space_group": "P-3m1", "property": "point defect", "of": {"defect": "O vacancy", "site": ["O", "2d", "1/3", "2/3", 0.4242]}, "method": {"name": "r²SCAN supercell at one k-point, searched from several starting structures in PBEsol, corrected for its size, and set against HSE06's band edges", "program": "VASP 6.6.1, with our DFT code for the band edges and the permittivity, and pydefect 0.10.1 for the correction", "known_error": "Seven anion vacancies' levels were 0.6 eV from measured ones on average; formation energies were 0.5 eV off for Schottky and Frenkel pairs, nearly all in halides, and a like calculation of neutral oxygen vacancies was 0.8 eV off."}, "notes": ["The remaining notes are on the crystal's structure and ground state.", "r²SCAN puts Cu's and Ag's filled d levels too high, so such a compound's gap is typically 0.8 to 1.5 eV too narrow, and can close."], "caution": "Some of these results are doubtful; see the notes after them.", "values": {"host_band_gap_eV": 1.75, "stable_charges": [1, 0], "further_charges_may_be_stable": true, "transition_levels": [{"charges": "+1/0", "above_valence_band_eV": 1.27, "below_conduction_band_eV": 0.48}], "formation_energy_with_fermi_level_at_valence_band_top_eV": {"+1": 1.77, "0": 3.04}, "formation_energy_with_fermi_level_in_mid_gap_eV": null, "growth_for_these_energies": {"chemical_potentials_from_elements_at_0_K_eV": {"O": -0.69}, "in_equilibrium_with": ["the phases into which the crystal would decompose, in its place", "elemental Ag", "solid AgInO₂ from the Materials Project", "solid In₂O₃ from the Materials Project"]}, "unpaired_electrons": {"+1": 1, "0": 0}}, "structure": {"cell": {"a": 3.129, "c": 12.581}, "sites": [["Ag", "2d", "1/3", "2/3", 0.2575], ["In", "1a", 0, 0, 0], ["Ga", "1b", 0, 0, 0.5], ["O", "2d", "1/3", "2/3", 0.0915], ["O", "2d", "1/3", "2/3", 0.4242]], "relaxed_in": "r²SCAN", "starting_structure": "a calculated one from the Open Quantum Materials Database"}, "ground_state": {"method": "r²SCAN", "program": "our DFT code", "energy_above_hull_meV_per_atom": 49, "magnetic_order": "none"}, "notes_on_the_results": {"notes": ["Charges from +2 to 0 were calculated, in a supercell of 96 atoms whose images lie 10.8 Å apart. There, at one mean-value k-point, away from Γ, VASP relaxed eight defect structures with PBEsol, and then, with r²SCAN, the best at each charge that the defect held. A relaxation stops, often at its first step in the second functional, once it is predicted to gain under 4 meV more in the first or 8 meV in the second, and that gain is counted. One that runs out of steps may have up to 50 meV left. The size correction (after Kumagai and Oba) uses a static permittivity of 7.8 to 11.2 by axis. Of two sites it is on the one that is lowest at a charge of +2, by 0.27 eV in PBEsol. Its other charges were started only there, and on another site its levels may differ.", "Aligned by the mean electrostatic potential, HSE06's valence-band top lies 0.67 eV below r²SCAN's, and its conduction-band bottom 0.24 eV above r²SCAN's, whose gap is 0.84 eV with the supercell's settings. Unless it is said below, a deep level stays put while those edges move, so its depth changes by that edge's shift.", "It isn't clear whether one of its orbitals shifts with a band edge from r²SCAN to HSE06, which leaves its level (+2/+1) unsettled.", "At a charge of +2, its 3 nearest Ga (at first 2.04 Å away) move about 0.25 Å outwards, and its nearest Ag (at first 2.10 Å away) moves by under 0.05 Å on average. At a charge of +1, with one unpaired electron, its 3 nearest Ga (at first 2.04 Å away) move about 0.2 Å outwards, and its nearest Ag (at first 2.10 Å away) moves about 0.15 Å inwards. At a charge of 0, its 3 nearest Ga (at first 2.04 Å away) move about 0.1 Å outwards, and its nearest Ag (at first 2.10 Å away) moves about 0.35 Å inwards.", "By these energies the crystal can't form from O₂ at 1000 K and 1 bar (−1.10 eV for O), so, of the growths that its competing phases allow, the one that needs the least of that gas is taken, whether or not it is the best. These energies put the crystal 49 meV per atom above its competing phases of other formulas, so it is taken as level with them, which narrows the chemical potentials' range or fixes them.", "At a charge of +1 the defect can capture a hole from the valence-band top, which frees 0.88 eV. Its luminescence isn't settled, since its level (+2/+1) turns on whether one of its orbitals moves with a band edge, which is in doubt, so these numbers are only for information. The atoms then move, by 2.2 amu^½ Å in mass-weighted distance, and give 0.29 eV to phonons, so the emission peaks at 0.59 eV. Of that relaxation, 0.14 eV is the correction for the cell's size, mostly for the ions' polarisation beyond it. The motion and its forces are only those within the cell. By the forces that set off that motion, the phonons' mean energy is 46 meV, and so the Huang–Rhys factor is 6.4. That makes the band 0.27 eV wide at half its height in the cold, and 0.32 eV at 300 K. The two states' parabolas cross 0.30 eV up, which is the classical barrier to capture without light. Any error in HSE06's gap passes into these energies.", "No run was made at a negative charge, since the search stops where PBEsol shows no level of the defect's own for more electrons, so such a state isn't ruled out.", "The energy at a charge of +2 turns on whether one of its orbitals shifts with a band edge from r²SCAN to HSE06, so neither that nor its levels are settled. Whether a charge more positive than +1 is stable isn't known, since that turns on an energy that this method can't give.", "These numbers aren't settled, and are only for information. With the Fermi level at the valence-band top, the formation energy came out at 0.89 eV at a charge of +2. Counted from the valence-band top, the runs put the level (+2/+1) at 0.88 eV. In mid-gap the formation energy came out at 2.64 eV."]}, "run_times": {"this_property": ["Our DFT code, r²SCAN single point (8 atoms, 144 k-points): 5 s on 4 vCPUs (Intel Xeon 6975P-C).", "Our DFT code, HSE06 single point with band energies (8 atoms, 225 k-points, bands at 2 k-points): 49 s on 16 vCPUs (AMD EPYC).", "Our DFT code, r²SCAN single point with band energies (8 atoms, 225 k-points, bands at 4 k-points): 5 s on 4 vCPUs (Intel Xeon).", "Our DFT code, r²SCAN DFPT Γ-point phonons, permittivity and Born charges with their ground state (8 atoms, 225 k-points, further k-points of its own for the field's response): 2.6 min on 4 vCPUs (Intel Xeon Platinum 8488C).", "pydefect, finite-size charge corrections, 9 runs: 2 to 3 s each on 4 vCPUs (AMD EPYC), summing to 24 s.", "Its runs, timed or not, include those on the perfect crystal, and any on an element, but not those behind its hull of competing phases."]}}